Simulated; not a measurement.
{"formula": "MgFeO3", "space_group": "R-3", "property": "phonon spectrum", "method": {"name": "harmonic phonons by finite displacements in r²SCAN+U", "program": "The DFT code for the forces and phonopy 4.13 for the interpolation, with our own scripts for the force constants and sums", "known_error": "In our tests of r²SCAN on magnetic insulators, mostly with a U, the highest optical frequency at Γ, without any longitudinal shift, was typically 1% from the measured one and at worst 35% (17 crystals), and the entropy, which lacks the spins' part, up to 22% too low (4)."}, "notes": ["The force constants are from frozen waves at 4 distinct wavevectors, on a superlattice that is at least 10 Å across.", "In its magnetic state the force constants repeat in a cell 2 times the primitive one, in which modes are counted.", "The LO–TO splitting is from Born charges and ε∞ found by perturbation theory with PBEsol+U, on the crystal as relaxed in PBEsol+U, with a U of 3.5 eV on Fe, so the longitudinal modes and the highest frequency are less sure than the rest.", "The modes are counted in a larger cell than the crystal's primitive one, and each wave holds several of the crystal's own. So Γ, the zone's boundary and a wave that doubles the cell are here the larger cell's, and no frequency counts as the crystal's value at one of those.", "The sums over the modes are given whether or not the crystal survives to each temperature, and leave out anharmonicity, thermal expansion and the spins' part.", "An instability between the calculated wavevectors could be missed, as could a weak one to a uniform strain.", "The Debye temperature is that of a Debye spectrum with the same mean frequency, and can lie far from the usual one, which rests on the sound waves.", "Wavevectors q are in the reciprocal axes of the conventional cell.", "The remaining notes are on the crystal's structure and ground state.", "In our tests on oxides, the gap in r²SCAN with a U missed measured ones by 0.5 eV on average, and was about as often too wide as too narrow.", "r²SCAN+U can choose the wrong magnetic order, or give one to a crystal that really has none."], "caution": "The crystal's structure or ground state is in some doubt; see the notes after the results.", "values": {"has_imaginary_modes": false, "highest_frequency_cm-1": 657, "dispersion_in_the_larger_cell_cm-1": {"(ζ, 0, 0)": {"ζ = 0": [0, 0, 0, 129, 129, 192, 192, 196, 201, 212, 248, 275, 275, 283, 283, 285, 304, 304, 304, 309, 312, 323, 323, 338, 339, 350, 350, 356, 359, 365, 370, 370, 375, 375, 397, 416, 432, 433, 434, 434, 461, 461, 461, 462, 485, 510, 523, 537, 547, 547, 561, 570, 586, 594, 597, 619, 624, 624, 635, 657], "ζ = 3/4*": [97, 106, 114, 139, 161, 182, 190, 193, 212, 220, 234, 247, 252, 270, 279, 283, 284, 288, 297, 306, 312, 314, 323, 331, 338, 345, 348, 360, 361, 364, 370, 382, 385, 394, 399, 407, 418, 423, 430, 434, 460, 468, 470, 486, 500, 512, 529, 541, 541, 548, 567, 568, 578, 584, 595, 603, 620, 627, 640, 647], "ζ = 3/2": [135, 140, 149, 154, 166, 187, 189, 196, 208, 216, 227, 241, 251, 259, 265, 271, 275, 287, 294, 301, 312, 312, 323, 339, 339, 343, 347, 351, 354, 368, 373, 376, 387, 388, 397, 398, 410, 411, 422, 429, 471, 471, 473, 495, 503, 511, 519, 531, 553, 563, 565, 571, 579, 582, 582, 599, 604, 632, 633, 653]}, "(ζ, ζ, 0)": {"ζ = 0": [0, 0, 0, 129, 129, 192, 192, 196, 201, 212, 248, 275, 275, 283, 283, 285, 304, 304, 304, 309, 312, 323, 323, 338, 339, 350, 350, 356, 359, 365, 370, 370, 375, 375, 397, 416, 432, 433, 434, 434, 461, 461, 461, 462, 485, 510, 523, 537, 547, 547, 561, 570, 586, 594, 597, 619, 624, 624, 635, 657], "ζ = 1/3*": [153, 158, 160, 163, 166, 168, 174, 191, 200, 213, 214, 224, 255, 259, 267, 274, 282, 285, 290, 292, 313, 313, 327, 331, 342, 347, 352, 355, 361, 363, 365, 368, 378, 388, 400, 402, 406, 409, 423, 451, 466, 478, 483, 490, 501, 510, 523, 536, 543, 549, 567, 570, 575, 579, 586, 600, 612, 613, 650, 651], "ζ = 1/2": [135, 140, 149, 154, 166, 187, 189, 196, 208, 216, 227, 241, 251, 259, 265, 271, 275, 287, 294, 301, 312, 312, 323, 339, 339, 343, 347, 351, 354, 368, 373, 376, 387, 388, 397, 398, 410, 411, 422, 429, 471, 471, 473, 495, 503, 511, 519, 531, 553, 563, 565, 571, 579, 582, 582, 599, 604, 632, 633, 653]}, "(0, 0, ζ)": {"ζ = 0": [0, 0, 0, 129, 129, 192, 192, 196, 205, 212, 248, 275, 275, 283, 283, 304, 304, 304, 304, 309, 315, 323, 323, 338, 338, 344, 350, 350, 365, 370, 370, 375, 375, 386, 397, 416, 432, 432, 434, 434, 461, 461, 462, 476, 485, 485, 523, 523, 547, 547, 561, 567, 594, 594, 607, 621, 624, 624, 635, 657], "ζ = 3/8*": [39, 39, 71, 112, 112, 181, 200, 207, 207, 210, 248, 259, 259, 291, 291, 296, 300, 300, 313, 313, 323, 323, 332, 336, 336, 349, 349, 351, 363, 367, 367, 379, 379, 379, 404, 421, 432, 432, 434, 434, 460, 460, 461, 471, 486, 486, 525, 525, 543, 543, 561, 568, 598, 598, 612, 622, 622, 624, 638, 656], "ζ = 3/4": [73, 73, 82, 82, 134, 135, 198, 209, 226, 226, 240, 240, 252, 287, 295, 295, 298, 298, 315, 315, 328, 328, 334, 334, 346, 346, 346, 348, 366, 366, 368, 372, 381, 381, 406, 429, 432, 432, 434, 434, 460, 460, 462, 464, 486, 486, 530, 530, 535, 535, 562, 568, 602, 602, 617, 620, 620, 629, 643, 653]}}, "density_of_states": {"bin_width_cm-1": 40, "percent_of_modes": [0, 0, 2, 5, 7, 5, 8, 10, 11, 11, 8, 5, 5, 7, 9, 5, 2]}, "mean_frequency_cm-1": 381, "mean_frequency_by_element_cm-1": {"Mg": 314, "Fe": 294, "O": 432}, "debye_temperature_of_the_mean_frequency_K": 731, "widest_gap_cm-1": 6, "branch_groups": [{"branches": 40, "range_cm-1": [0, 451], "kinetic_energy_percent": {"O": 47, "Mg": 28, "Fe": 25}}, {"branches": 20, "range_cm-1": [457, 657], "kinetic_energy_percent": {"O": 87}}], "zero_point_energy_meV_per_atom": 70.9, "vibrational_free_energy_meV_per_atom": {"50 K": 71, "100 K": 70, "200 K": 65, "298 K": 52, "600 K": -22, "1000 K": -175}, "vibrational_entropy_J_per_K_mol_atoms": {"50 K": 0.4, "100 K": 2.3, "200 K": 8.9, "298 K": 15.5, "600 K": 30.4, "1000 K": 42.5}, "isochoric_heat_capacity_J_per_K_mol_atoms": {"50 K": 1.1, "100 K": 5.4, "200 K": 14.1, "298 K": 18.7, "600 K": 23.1, "1000 K": 24.2}, "isochoric_specific_heat_at_298_K_J_per_g_K": 0.729, "mean_on_site_force_constant_N_per_m": {"Mg": 155, "Fe": 352, "O": 194}, "rms_displacement_along_one_axis_at_298_K_Å": {"Mg": 0.073, "Fe": 0.059, "O": 0.072}, "rms_displacement_along_one_axis_at_0_K_Å": {"Mg": 0.05, "Fe": 0.036, "O": 0.054}, "rms_displacement_by_axis_at_298_K_Å": {"Mg": {"c": 0.074, "perpendicular to c": 0.072}, "Fe": {"c": 0.062, "perpendicular to c": 0.058}, "O": {"c": 0.073, "perpendicular to c": 0.072}}}, "structure": {"cell": {"a": 5.021, "c": 13.714}, "sites": [["Mg", "6c", 0, 0, 0.142], ["Fe", "6c", 0, 0, 0.3482], ["O", "18f", 0.0202, 0.3753, 0.921]], "relaxed_in": "r²SCAN+U (U = 2.5 eV on Fe)", "starting_structure": "a calculated one from the Open Quantum Materials Database"}, "ground_state": {"method": "r²SCAN+U", "program": "dft", "energy_above_hull_meV_per_atom": 105, "magnetic_order": "antiferromagnetic"}, "notes_on_the_results": {"notes": ["At Γ the optical modes are at 129 (×2), 192 (×2), 196, 201, 212, 248, 275 (×2), 283 (×2), 285, 304 (×2), 304 (×2), 309, 323 (×2), 338 (×2), 339, 350 (×2), 356, 365, 370 (×2), 375 (×2), 397, 416, 432 (×2), 434 (×2), 461, 461 (×2), 462, 485 (×2), 523 (×2), 537, 547 (×2), 561, 570, 594 (×2), 619, 624 (×2), 635 and 657 cm⁻¹. That is without the field of a longitudinal wave, which raises no mode above the highest.", "On the zone's boundary, where a wave doubles the cell, the lowest mode at each point is 73 cm⁻¹ at q = (0, 0, 3/4), 134 cm⁻¹ at q = (0, 1/2, 1/4) and 135 cm⁻¹ at q = (1/2, 0, 1/2). The softest has 48% of its kinetic energy on Fe, 36% on O and 16% on Mg, and moves the atoms mostly perpendicular to c.", "The forces are those of its calculated antiferromagnetic order at 0 K.", "The dispersion's lines are in the reciprocal axes of the conventional cell, and run from Γ up to the wave that doubles the cell in which modes are counted, so each point also has the modes that are folded onto it. A point with * is interpolated, which is least sure for the lowest branches, and can make a real mode imaginary. At ζ = 0 the longitudinal modes have their shift for that direction.", "The remaining notes are on the crystal's structure and ground state.", "Another structure of this formula, one from the Materials Project in space group P-1, lies 10 meV per atom below the crystal.", "In its magnetic order, a distortion shifts atoms by up to 0.07 Å, which is averaged out in the structure that is given."]}, "run_times": {"this_property": ["r²SCAN+U single point, 92 runs (spin-polarised): from 24 s (40 atoms, 128 k-points) to 2.9 min (80 atoms, 64 k-points) on 16 vCPUs, summing to 3.0 h.", "PBEsol+U single point, 6 runs (40 atoms, 25 k-points, spin-polarised): 15 to 61 s each on 4 vCPUs (AMD EPYC), summing to 4.5 min.", "PBEsol+U single point, 2 runs (40 atoms, spin-polarised): 15 s (128 k-points) and 19 s (121 k-points) on 16 vCPUs (AMD EPYC).", "PBEsol+U search for the lowest filling of the orbitals (40 atoms, 16 k-points, spin-polarised, light settings): 63 s on 4 vCPUs (AMD EPYC).", "PBEsol+U relaxation (40 atoms, 64 k-points, spin-polarised, 9 steps): 36 s on 16 vCPUs (AMD EPYC).", "PBEsol+U single point with band energies, 2 runs (40 atoms, 121 k-points, spin-polarised): 43 s (bands at 57 k-points) and 51 s (bands at 75 k-points) on 16 vCPUs (AMD EPYC).", "PBEsol+U DFPT permittivity and Born charges with their ground state (40 atoms, 121 k-points, further k-points of its own for the field's response, spin-polarised): 3.5 min on 16 vCPUs (AMD EPYC).", "phonopy, phonon spectrum and thermal properties from given force constants (20 atoms): 9 s on 4 vCPUs (AMD EPYC).", "phonopy, phonon density of states from given force constants (20 atoms): 5 s on 4 vCPUs (AMD EPYC).", "phonopy, phonon dispersion from given force constants (20 atoms): 2 s on 4 vCPUs (AMD EPYC).", "Together these used 50 vCPU-hours."]}}